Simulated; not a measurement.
{"material": "A free film of antipolar orthorhombic (Pbca) Hf0.5Zr0.5O2 with (001) faces, 6 layers of cations thick, at its crystal's own lattice, bare, doped with 1 × (2 N for O and 1 O vacancy) in the cell", "series": ["A free film of Hf0.5Zr0.5O2, 6 layers of cations thick, with 4 in each, at its crystal's own lattice, doped with 1 × (2 N for O and 1 O vacancy) in the cell. What changes is the phase and its face.", "A free film of a compound in the phase antipolar orthorhombic (Pbca) with (001) faces, 6 layers of cations thick, at its crystal's own lattice, bare, doped with 1 × (2 N for O and 1 O vacancy) in the cell. What changes is the compound.", "A free film of antipolar orthorhombic (Pbca) Hf0.5Zr0.5O2 with (001) faces, 6 layers of cations thick, at its crystal's own lattice, bare, doped with 1 × (a dopant's neutral group) in the cell. What changes is the dopant."], "method": "Plane-wave PAW DFT in VASP 6.6.1, with static nuclei and a 600 eV cutoff, on a neutral periodic film of Hf12Zr12O45N2 with 14 Å of vacuum and a dipole correction. It was cut from the crystal's r²SCAN+rVV10 structure (indexed on a cell of 10.024, 5.238 and 5.063 Å at 90.0°, 90.0° and 90.0°), with a face of 5.238 × 10.024 Å at 90.0°. Hf and Zr fill alternate planes, which cross the film. Energies are on a 2×1 k-mesh that is shifted off Γ. Levels are on a 2×2 one with Γ, which can miss a band's edge, and so are HSE06's energies, as differences from r²SCAN+rVV10's. One-shot HSE06 is HSE06's energy and levels on r²SCAN+rVV10's orbitals, without self-consistency. There is no vibrational energy, substrate or electrode. The cell has 24 cation sites, 4 in each layer, so the dopants aren't dilute. At each depth the learned potential PET-MAD, with an electrostatic term of ours, searched their sites and surroundings, from the undoped film's r²SCAN+rVV10 structure. Both faces are grooved, as each outer plane has only half of its cations, in ridges. The layers here are equal groups of cations in order of height, so the top one is the ridge and half of the plane under it, and the second has the rest of that plane and half of the next. The middle has that one's other half, so a dopant there can lie as near a face as one in the second layer. Depths count from halfway up the ridge. The dopants stay in the named layers of cations, or for an anion beside them, and anything that only balances their charge may lie about a layer further. The middle is only 2 layers under a face's, so it isn't the bulk. It is both central layers, which dopants may share, so the sign of the vacuum's step there can depend on which the search took. r²SCAN+rVV10 relaxed the lowest few, with every atom free and steps from PET-MAD, and the other functionals' values are single points on the lowest that keeps the phase, or failing that the lowest. For the solution energy the undoped film takes up 2 NH3 and gives off 3 H2O, with molecules as free ones at 0 K. By our own mark, a doped film keeps its phase if the bonds of the half of its cations that lie furthest from the dopants are, as vectors, within 0.16 Å of the undoped film's on average.", "known_errors": ["r²SCAN+rVV10's segregation energies, against 4 estimated from annealed surfaces (Y in ZrO2 and Al2O3, Ca in MgO and Mg in Al2O3): 143% off on average (our mark is 50%), and 3 are too large in size; 4 of 4 have the right sign. This missed our marks. Their trends across dopants, and the solution energies, are unchecked.", "The crystals' ionisation energies in HSE06, one-shot or self-consistent, against 9 from photoemission on oxides and GaN: 7% off on average (our mark is 10%), and 3 are too large in size; the changes between them are 71% off (mark 50%), and 24 of 27 go the right way. This missed our marks.", "A search with twice the effort, from another seed, found a lower form, by over 0.05 eV a cell, in 3 of 35 of the dopants' depths that keep their phase. The largest gain was 1.05 eV a cell, or 70% of their mean solution energy.", "In PBEsol, Quantum ESPRESSO's energies for each area differ from VASP's by 1.1% on average, in 82 of our bare films.", "On average over the 306 of our bare Hf0.5Zr0.5O2 films that had both, one-shot HSE06 differs from self-consistent HSE06 by 0.2% in the energy for each area, +0.05 eV (+0.6%) in the ionisation energy and +0.13 eV (+2.4%) in the gap.", "A dopant's own empty level may be further off. One-shot gaps are wider than self-consistent ones by 10% in TiO2, 32% in CeO2, and within 5% of them in our other compounds that had both.", "A doped film often has several nearly tied forms, and which is lowest can change the vacuum's step by 1 eV, or as much as its whole size."], "doubts": ["Some of these results are doubtful; see the notes after them."], "thickness_at_the_crystal's_density_nm": 1.52, "segregation_energy_eV_per_N": {"about": "The film's energy with the dopants there, over that with them in its middle.", "in the top layer": {"r²SCAN+rVV10": -1.03, "r²SCAN": -1.005, "PBEsol": -0.982, "LDA": -1.022, "one-shot HSE06": -1.004, "methods_agree_on_the_sign": "yes"}, "in the second layer": {"r²SCAN+rVV10": -0.533, "r²SCAN": -0.549, "PBEsol": -0.547, "LDA": -0.536, "one-shot HSE06": -0.589, "methods_agree_on_the_sign": "yes"}}, "about_the_edges": "Against the vacuum beside each face. The film's own edges are its last filled and first empty levels, wherever in the film they lie.", "the_undoped_film's_own_edges_eV": {"r²SCAN+rVV10": {"top": {"ionisation_energy": 7.1, "electron_affinity": 3.23}, "bottom": {"ionisation_energy": 7.1, "electron_affinity": 3.23}, "gap": 3.87}, "one-shot HSE06": {"top": {"ionisation_energy": 7.85, "electron_affinity": 2.8}, "bottom": {"ionisation_energy": 7.85, "electron_affinity": 2.8}, "gap": 5.05}}, "about_the_sites": "Coordinations are Hoppe's effective ones, with their weighted bond lengths, and charges are Bader's. A vacancy's place is the undoped film's O site that is left over when the others are paired with the doped film's anions. Those often move so that two or more sites share the vacancy, and another of them, a few Å away, could then as well have been given.", "with_the_dopants": {"in the top layer": {"search": "PET-MAD relaxed 860 starts, of which 0 left the phase, and r²SCAN+rVV10 relaxed 2. The others ended +0.03 eV from this one.", "r²SCAN+rVV10_change_in_the_bonds_far_from_them_A": 0.0, "that_change_in_each_layer_from_the_top_A": [0.38, 0.11, 0.03, 0.01, 0.0, 0.0], "solution_energy_eV_per_N": {"r²SCAN+rVV10": 2.153, "r²SCAN": 2.11, "PBEsol": 1.852, "LDA": 2.035, "one-shot HSE06": 1.851, "methods_agree_on_the_sign": "yes"}, "change_from_the_undoped_film_in_the_top's_vacuum_over_the_bottom's_eV": {"r²SCAN+rVV10": -1.05, "r²SCAN": -1.06, "PBEsol": -0.97, "LDA": -0.97}, "the_film's_own_edges_eV": {"r²SCAN+rVV10": {"top": {"ionisation_energy": 5.88, "electron_affinity": 2.37}, "bottom": {"ionisation_energy": 6.94, "electron_affinity": 3.43}, "gap": 3.51}, "one-shot HSE06": {"top": {"ionisation_energy": 6.42, "electron_affinity": 2.04}, "bottom": {"ionisation_energy": 7.47, "electron_affinity": 3.09}, "gap": 4.38}}, "r²SCAN+rVV10_sites": [{"what": "N", "depth_under_the_top_layer_A": -0.19, "as": "1 N on 4 cations at 2.14 Å, -1.73 e"}, {"what": "N", "depth_under_the_top_layer_A": 0.33, "distances_to_those_before_A": [2.65], "as": "1 N on 4 cations at 2.11 Å, -1.61 e"}, {"what": "O vacancy", "depth_under_the_top_layer_A": -2.13, "distances_to_those_before_A": [2.02, 3.36]}]}, "in the second layer": {"search": "PET-MAD relaxed 1004 starts, of which 0 left the phase, and r²SCAN+rVV10 relaxed 5. Of PET-MAD's starts, 1 came from the forms that like dopants or hosts take. The others ended +0.04, +0.05, +0.16 and +0.16 eV from this one.", "r²SCAN+rVV10_change_in_the_bonds_far_from_them_A": 0.02, "that_change_in_each_layer_from_the_top_A": [0.56, 0.44, 0.18, 0.04, 0.02, 0.01], "solution_energy_eV_per_N": {"r²SCAN+rVV10": 2.649, "r²SCAN": 2.566, "PBEsol": 2.288, "LDA": 2.521, "one-shot HSE06": 2.267, "methods_agree_on_the_sign": "yes"}, "change_from_the_undoped_film_in_the_top's_vacuum_over_the_bottom's_eV": {"r²SCAN+rVV10": -0.1, "r²SCAN": -0.1, "PBEsol": -0.07, "LDA": -0.07}, "the_film's_own_edges_eV": {"r²SCAN+rVV10": {"top": {"ionisation_energy": 7.0, "electron_affinity": 3.3}, "bottom": {"ionisation_energy": 7.1, "electron_affinity": 3.4}, "gap": 3.7}, "one-shot HSE06": {"top": {"ionisation_energy": 7.75, "electron_affinity": 2.87}, "bottom": {"ionisation_energy": 7.85, "electron_affinity": 2.98}, "gap": 4.87}}, "r²SCAN+rVV10_sites": [{"what": "N", "depth_under_the_top_layer_A": 2.41, "as": "1 N on 4 cations at 2.11 Å, -1.67 e"}, {"what": "N", "depth_under_the_top_layer_A": 2.26, "distances_to_those_before_A": [5.42], "as": "1 N on 4 cations at 2.15 Å, -1.69 e"}, {"what": "O vacancy", "depth_under_the_top_layer_A": -0.19, "distances_to_those_before_A": [5.51, 3.43]}]}, "in the middle": {"search": "PET-MAD relaxed 1099 starts, of which 99 left the phase, and r²SCAN+rVV10 relaxed 5. Of PET-MAD's starts, 1 came from the forms that like dopants or hosts take. The others ended +0.02, +0.12, +0.17 and +0.38 eV from this one.", "r²SCAN+rVV10_change_in_the_bonds_far_from_them_A": 0.16, "that_change_in_each_layer_from_the_top_A": [0.01, 0.04, 0.14, 0.31, 0.35, 0.45], "solution_energy_eV_per_N": {"r²SCAN+rVV10": 3.182, "r²SCAN": 3.115, "PBEsol": 2.834, "LDA": 3.057, "one-shot HSE06": 2.856, "methods_agree_on_the_sign": "yes"}, "change_from_the_undoped_film_in_the_top's_vacuum_over_the_bottom's_eV": {"r²SCAN+rVV10": 2.22, "r²SCAN": 2.22, "PBEsol": 2.05, "LDA": 2.05}, "the_film's_own_edges_eV": {"r²SCAN+rVV10": {"top": {"ionisation_energy": 7.04, "electron_affinity": 4.34}, "bottom": {"ionisation_energy": 4.81, "electron_affinity": 2.12}, "gap": 2.7}, "one-shot HSE06": {"top": {"ionisation_energy": 7.58, "electron_affinity": 4.08}, "bottom": {"ionisation_energy": 5.35, "electron_affinity": 1.85}, "gap": 3.5}}, "r²SCAN+rVV10_sites": [{"what": "O vacancy", "depth_under_the_top_layer_A": 9.27}, {"what": "N", "depth_under_the_top_layer_A": 7.39, "distances_to_those_before_A": [2.13], "as": "1 N on 4 cations at 2.19 Å, -1.72 e"}, {"what": "N", "depth_under_the_top_layer_A": 7.47, "distances_to_those_before_A": [2.91, 2.64], "as": "1 N on 4 cations at 2.11 Å, -1.66 e"}]}}, "r²SCAN+rVV10_structure_with_the_dopants_in_the_top_layer": {"cell_A": [[5.238, 0.0, 0.0], [0.0, 10.024, 0.0], [0.0, 0.0, 30.6]], "fractional_positions": {"O": "0.7355 0.7528 0.7706; 0.2599 0.0165 0.7059; 0.7076 0.4949 0.7049; 0.1924 0.4908 0.7043; 0.7433 0.0182 0.7035; 0.6309 0.2909 0.6440; 0.1375 0.2109 0.6426; 0.7781 0.5267 0.6212; 0.2874 0.9790 0.6208; 0.2529 0.4776 0.6207; 0.7622 0.0248 0.6201; 0.3866 0.7100 0.6036; 0.9034 0.7945 0.5969; 0.8954 0.2917 0.5609; 0.3936 0.2099 0.5596; 0.7572 0.5248 0.5387; 0.2595 0.9787 0.5386; 0.2810 0.4794 0.5382; 0.7816 0.0253 0.5375; 0.1478 0.7096 0.5169; 0.6424 0.7897 0.5160; 0.6425 0.2900 0.4783; 0.1461 0.2092 0.4768; 0.7822 0.5243 0.4562; 0.2819 0.9775 0.4558; 0.2586 0.4784 0.4555; 0.7589 0.0240 0.4549; 0.3930 0.7087 0.4338; 0.8951 0.7902 0.4332; 0.8989 0.2932 0.3954; 0.3978 0.2045 0.3937; 0.7544 0.5261 0.3742; 0.2547 0.9754 0.3735; 0.2806 0.4779 0.3730; 0.7816 0.0236 0.3722; 0.1307 0.7076 0.3495; 0.6285 0.7911 0.3482; 0.2118 0.2451 0.3103; 0.7118 0.2542 0.3102; 0.7258 0.5153 0.2911; 0.2246 0.9894 0.2906; 0.2474 0.4998 0.2880; 0.7436 0.0033 0.2874; 0.8072 0.2930 0.2298; 0.3025 0.2064 0.2294", "Zr": "0.5213 0.8647 0.7291; 0.0040 0.9069 0.6664; 0.9720 0.3891 0.6607; 0.5511 0.3853 0.5802; 0.5602 0.8767 0.5793; 0.9860 0.3849 0.4976; 0.9869 0.8854 0.4965; 0.5550 0.3758 0.4152; 0.5532 0.8830 0.4136; 0.9798 0.8894 0.3312; 0.9818 0.4123 0.3285; 0.4909 0.3464 0.2600", "Hf": "0.9333 0.6438 0.7275; 0.4589 0.6019 0.6660; 0.4848 0.1120 0.6601; 0.0538 0.1159 0.5800; 0.0523 0.6190 0.5785; 0.4857 0.1123 0.4980; 0.4855 0.6131 0.4956; 0.0557 0.1196 0.4151; 0.0531 0.6152 0.4137; 0.4796 0.6089 0.3323; 0.4819 0.0909 0.3291; 0.9914 0.1529 0.2627", "N": "0.2329 0.7517 0.7006; 0.7294 0.7571 0.6837"}}, "notes_on_the_results": {"doubts": ["With the host's own atoms put back, the film with the dopants in the second layer relaxes in PET-MAD to 1.16 eV over the undoped film, so its values probably include a lasting rearrangement of the host.", "PET-MAD hasn't shown that the film with the dopants in the middle returns to its phase with the host's own atoms put back, so its values may include a lasting rearrangement of the host.", "With the dopants in the second layer, the O vacancy has ended at or partly at the top face, so the values there include its own segregation.", "With the dopants in the middle, the bonds of a face's layer change by 0.45 Å, though the film passes our mark, so the values that count from it include that rearrangement."]}, "run_times": ["a crystal's r²SCAN+rVV10 relaxation in VASP, with steps from PET-MAD (24 atoms): 538 s on 16 vCPUs (AMD EPYC).", "a search of the faces with the learned potential PET-MAD, 6 runs (72 atoms): 213 to 472 s each on 16 vCPUs (AMD EPYC, Intel Xeon).", "a film's r²SCAN+rVV10 relaxation in VASP, with steps from PET-MAD, 19 runs (71 to 72 atoms): 541 to 4,818 s each on 16 vCPUs (AMD EPYC, Intel Xeon).", "relaxations with the learned potential PET-MAD, 4 runs (72 atoms): 51 to 101 s each on 8 vCPUs (AMD EPYC, Intel Xeon).", "a search of the dopants' sites with the learned potential PET-MAD, 12 runs (71 atoms): 157 to 611 s each on 32 vCPUs (AMD EPYC, Intel Xeon).", "a film's single points in VASP, in r²SCAN+rVV10, r²SCAN, PBEsol and the LDA, with Bader's charges by critic2, 4 runs (71 to 72 atoms): 1,581 to 2,262 s each on 16 vCPUs (AMD EPYC).", "a film's one-shot HSE06 single point in VASP, after one in r²SCAN+rVV10, 4 runs (71 to 72 atoms): 1,033 to 2,082 s each on 32 vCPUs (AMD EPYC, Intel Xeon).", "a crystal's single points in VASP, in r²SCAN+rVV10, r²SCAN, PBEsol and the LDA, with Bader's charges by critic2 (24 atoms): 455 s on 8 vCPUs (AMD EPYC).", "a crystal's one-shot HSE06 single point in VASP, after one in r²SCAN+rVV10 (24 atoms): 337 s on 16 vCPUs (AMD EPYC).", "a molecule's r²SCAN+rVV10 relaxation in VASP, and its single points in the other functionals, 2 runs (3 to 4 atoms): 344 to 457 s each on 16 vCPUs (AMD EPYC, Intel Xeon).", "a search of the dopants' sites with the learned potential PET-MAD, 2 runs (71 atoms): 16 to 25 s each on 8 vCPUs (Intel Xeon)."]}